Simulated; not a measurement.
{"molecule": "C5Me5H", "what": "How pentamethylcyclopentadiene ionises, takes up an electron and breaks into ions, in the gas", "formula": "C10H16", "smiles": "CC1=C(C)C(C)C(C)=C1C", "about": "Each species is calculated as one molecule in vacuum, in its lowest form found. Molecules are chosen to fill series, and some have never been made.", "method": {"program": "PySCF 2.15.1, with density fitting. Our own code converges most of its orbitals, by direct minimisation, moves the atoms, and does some of its sums in a faster order.", "structures": "Relaxed in ωB97X-D3(BJ) and def2-TZVP (def2-SVP on C and H past 12 atoms), with core potentials beyond Kr, and with diffuse s and p functions for an anion. Differences of its forces gave the harmonic vibrations. Hirshfeld's charges and spins rest on spherical, spin-restricted Hartree–Fock atoms in their ground configurations, with fractional fillings.", "search": "A neutral's shapes, conformers and spins were searched with the learned potential OrbMol-v2, and then with DFT. Each ion was relaxed in its likely spins, first in def2-SVP, from the neutral's structure, from forms that the potential proposed and, with up to 8 atoms, from stretched and bent ones. It's the lowest form that any start reached, even if its bonds changed. Other isomers weren't searched for, and may lie lower.", "energies": "Differences of single points on those structures, with all electrons and scalar relativity (X2C), in x2c-TZVPPall with diffuse s, p and d functions (on H, x2c-TZVPall with a diffuse s). Each electronic state is the lowest found in ωB97X-D3(BJ), and the other methods start from it. Open shells are unrestricted, and so is a singlet where that was found to lower it. The main method is ωB97M-V, whose VV10 term is added after convergence, and B2GP-PLYP is a double hybrid. Each species has the spin that is lowest in ωB97M-V, unless all three other functionals put another lower. PBE0, and r²SCAN more so, tend to spread a hole or an extra electron too widely, which makes such ions too stable. An anion counts only if it holds its electron, in ωB97M-V and at its own structure, since the energy of one that doesn't depends on the basis.", "CCSD(T)": "On BHandHLYP's determinant of the same state, in x2c-QZVPPall with diffuse s to f functions (on H, x2c-TZVPPall with diffuse s and p). The empty orbitals are cut to the natural ones with fillings over about 10⁻⁴, and MP2 adds the rest. The valence is correlated, with the outer core of groups 1 to 12 and the filled d shell of groups 13 and 14. It isn't extrapolated to a complete basis.", "shared_terms": "Every method's value includes the same spin–orbit shift, from two-component X2C with Boettger's screening, in a split-valence basis, with 30% exact and 70% non-collinear Slater exchange, whose spin part is scaled where a transition metal's spin would otherwise change. In tests that scaling itself lowered a state by up to 0.14 eV (2% of an ionisation energy), and which states had it isn't recorded. The shift can also miss much of a degenerate level's lowering, which matters most in small radicals of heavy metals. Adiabatic values and thresholds are for 0 K, with the same unscaled zero-point energies. Vertical ones have none. An affinity is positive where the anion lies below the neutral.", "neutrals_whose_search_was_refined_in_PBE0-D3(BJ)_in_dft": ["C5Me5H", "CH3", "C5Me5"]}, "checks_against_measurements": ["On 58 measured vertical ionisation energies of main-group molecules (all closed-shell, and mostly halides, hydrides and organics), ωB97M-V is off by a mean of 0.14 eV (1.3%), which passes the limit of 3% that was set beforehand, as do its trends. Its mean signed error is -0.7%, and its largest is 0.64 eV. Its differences between related molecules are 8% off, and 123 of the 123 that are clearly not zero have the right sign. The other methods' mean errors are PBE0-D3(BJ) 2.6% on 58, r²SCAN-D4 3.9% on 58, B2GP-PLYP-D3(BJ) 1.5% on 58, CCSD(T) 0.8% on 57.", "On 34 measured adiabatic ionisation energies of main-group molecules (mostly small hydrides, halides and alkyls, and none of Ga, In, Sn or Zn), ωB97M-V is off by a mean of 0.16 eV (1.6%), which passes the limit of 3% that was set beforehand, as do its trends. Its mean signed error is -1.5%, and its largest is 0.49 eV. Its differences between related molecules are 6% off, and 62 of the 63 that are clearly not zero have the right sign. The other methods' mean errors are PBE0-D3(BJ) 2.0% on 52, r²SCAN-D4 2.6% on 52, B2GP-PLYP-D3(BJ) 1.4% on 52, CCSD(T) 0.7% on 52. Cases that ωB97M-V was probably fitted to don't count for it.", "On 16 measured thresholds of dissociative ionisation (of halomethanes, three hydrides and three carbonyls), ωB97M-V is off by a mean of 0.25 eV (2.1%), which passes the limit of 3% that was set beforehand, as do its trends. Its mean signed error is -2.1%, and its largest is 0.86 eV. Its differences between related molecules are 8% off, and 20 of the 21 that are clearly not zero have the right sign. The other methods' mean errors are PBE0-D3(BJ) 0.8% on 16, r²SCAN-D4 2.1% on 16, B2GP-PLYP-D3(BJ) 4.0% on 16, CCSD(T) 1.0% on 14.", "Vertical affinities and the other thresholds have no check of their own."], "check_of_the_search": "120 of these molecules, of up to 25 atoms, were drawn at random and calculated again from other starts, with twice the search. Of 63 main-group ones, 59 kept their ionisation energies and adiabatic affinity within 0.05 eV (about 0.5% of an ionisation energy), and in 1 a value changed by over 0.2 eV or only one search found the ion. Of 57 with a transition metal, 54 kept their ionisation energies and adiabatic affinity within 0.05 eV (about 0.5% of an ionisation energy), and in none a value changed by over 0.2 eV or only one search found the ion.", "check_in_a_second_code": "Psi4 1.11 repeated ωB97M-V's single points for 56 small molecules drawn at random, from its own first guess and with no search for the electronic state. Of 99 adiabatic ionisation energies and affinities, 88 agree within 0.02 eV (about 0.2% of an ionisation energy, or 1% of an affinity), and 9 differ by over 0.1 eV. In 8 of those Psi4's total energies are the higher, as they would be if it stopped in a higher state. The median difference is 0.3 meV. ", "doubts": ["Some of these results are doubtful; see the notes after them."], "ionisation": {"vertical_ionisation_energy": {"eV": {"ωB97M-V": 7.25, "PBE0-D3(BJ)": 7.12, "r²SCAN-D4": 7.01, "B2GP-PLYP-D3(BJ)": 7.31, "CCSD(T)": 7.53}, "agreement": "They agree on its sign, and span 0.52 eV (7% of ωB97M-V's).", "of_which_eV": {"spin–orbit": 0.0}}, "adiabatic_ionisation_energy": {"eV": {"ωB97M-V": 7.01, "PBE0-D3(BJ)": 6.87, "r²SCAN-D4": 6.76, "B2GP-PLYP-D3(BJ)": 7.07, "CCSD(T)": 7.29}, "agreement": "They agree on its sign, and span 0.53 eV (8% of ωB97M-V's).", "of_which_eV": {"zero-point": -0.02, "spin–orbit": 0.0}}, "the_ion's_relaxation_from_the_neutral's_structure_in_ωB97M-V_eV": -0.21, "the_orbital_that_is_emptied_in_ωB97M-V": {"percent_on": {"C 2p": 89, "H 1s": 10}, "rms_radius_Å": 1.9, "without_that_electron_it_is_a": "doublet"}}, "attachment": {"notes": ["At the neutral's structure, C5Me5H⁻ isn't bound in these calculations, so no vertical affinity is given.", "No form of C5Me5H⁻ was found that holds its electron and lies less than 1 eV above C5Me5H, in ωB97X-D3(BJ) and without zero-point energy."]}, "breaking": {"a_threshold_is": "The least energy that an electron has to bring, for two parts at rest in their lowest forms. An ion can appear later than that, since no barrier or rate of breaking is calculated, and attachment happens only at the molecule's resonances, which aren't calculated either. A negative threshold means that the step gives out energy. To break a bond into neutrals or an ion pair, an electron usually has to excite the molecule first, which can take several eV more than the energy given. Only the breaks that are listed were calculated, and another, such as one within a ligand or the loss of H2 or HX, may need less.", "breaks": [{"parts": [{"species": "C9H13 (SMILES CC1=C(C)C(C)=C(C)[CH]1)", "spins": {"C9H13 (SMILES CC1=C(C)C(C)=C(C)[CH]1)": "doublet", "C9H13⁺ (from the SMILES CC1=C(C)C(C)=C(C)[CH]1)": "triplet", "C9H13⁻ (from the SMILES CC1=C(C)C(C)=C(C)[CH]1)": "singlet"}, "in_ωB97M-V_eV": {"adiabatic ionisation energy": 7.14, "adiabatic electron affinity": 1.3}}, {"species": "CH3", "name": "methyl radical", "spins": {"CH3": "doublet", "CH3⁺": "singlet", "CH3⁻": "singlet"}, "in_ωB97M-V_eV": {"adiabatic ionisation energy": 9.74, "adiabatic electron affinity": 0.05}}], "thresholds": [{"bond dissociation energy at 0 K": "C5Me5H → C9H13 (SMILES CC1=C(C)C(C)=C(C)[CH]1) + CH3", "eV": {"ωB97M-V": 2.87, "PBE0-D3(BJ)": 2.76, "r²SCAN-D4": 2.48, "B2GP-PLYP-D3(BJ)": 2.82, "CCSD(T)": 2.94}, "agreement": "They agree on its sign, and span 0.46 eV (16% of ωB97M-V's).", "of_which_eV": {"zero-point": -0.34, "spin–orbit": 0.0}}, {"dissociative ionisation": "e⁻ + C5Me5H → C9H13⁺ (from the SMILES CC1=C(C)C(C)=C(C)[CH]1) + CH3 + 2 e⁻", "eV": {"ωB97M-V": 10.01, "PBE0-D3(BJ)": 9.77, "r²SCAN-D4": 9.41, "B2GP-PLYP-D3(BJ)": 9.85, "CCSD(T)": 10.2}, "agreement": "They agree on its sign, and span 0.79 eV (8% of ωB97M-V's).", "of_which_eV": {"zero-point": -0.33, "spin–orbit": 0.0}, "dissociation_energy_of_C5Me5H⁺_into_these_in_ωB97M-V_eV": 3.0}, {"dissociative ionisation": "e⁻ + C5Me5H → C9H13 (SMILES CC1=C(C)C(C)=C(C)[CH]1) + CH3⁺ + 2 e⁻", "eV": {"ωB97M-V": 12.61, "PBE0-D3(BJ)": 12.75, "r²SCAN-D4": 12.63, "B2GP-PLYP-D3(BJ)": 12.6, "CCSD(T)": 12.75}, "agreement": "They agree on its sign, and span 0.15 eV (1% of ωB97M-V's).", "of_which_eV": {"zero-point": -0.3, "spin–orbit": 0.0}, "dissociation_energy_of_C5Me5H⁺_into_these_in_ωB97M-V_eV": 5.6}, {"dissociative attachment": "e⁻ + C5Me5H → C9H13⁻ (from the SMILES CC1=C(C)C(C)=C(C)[CH]1) + CH3", "eV": {"ωB97M-V": 1.58, "PBE0-D3(BJ)": 1.53, "r²SCAN-D4": 1.3, "B2GP-PLYP-D3(BJ)": 1.48, "CCSD(T)": 1.58}, "agreement": "They agree on its sign, and span 0.28 eV (18% of ωB97M-V's).", "of_which_eV": {"zero-point": -0.39, "spin–orbit": 0.0}}, {"dissociative attachment": "e⁻ + C5Me5H → C9H13 (SMILES CC1=C(C)C(C)=C(C)[CH]1) + CH3⁻", "eV": {"ωB97M-V": 2.82, "PBE0-D3(BJ)": 2.83, "r²SCAN-D4": 2.61, "B2GP-PLYP-D3(BJ)": 2.87, "CCSD(T)": 2.89}, "agreement": "They agree on its sign, and span 0.28 eV (10% of ωB97M-V's).", "of_which_eV": {"zero-point": -0.37, "spin–orbit": 0.0}}, {"ion pair": "e⁻ + C5Me5H → C9H13⁺ (from the SMILES CC1=C(C)C(C)=C(C)[CH]1) + CH3⁻ + e⁻", "eV": {"ωB97M-V": 9.96, "PBE0-D3(BJ)": 9.84, "r²SCAN-D4": 9.54, "B2GP-PLYP-D3(BJ)": 9.9, "CCSD(T)": 10.15}, "agreement": "They agree on its sign, and span 0.61 eV (6% of ωB97M-V's).", "of_which_eV": {"zero-point": -0.36, "spin–orbit": 0.0}}]}, {"parts": [{"species": "C5Me5", "name": "pentamethylcyclopentadienyl radical", "spins": {"C5Me5": "doublet", "C5Me5⁺": "triplet", "C5Me5⁻": "singlet"}, "in_ωB97M-V_eV": {"adiabatic ionisation energy": 6.84, "adiabatic electron affinity": 1.26}}, {"species": "H", "name": "hydrogen atom", "spins": {"H": "doublet", "H⁺": "singlet", "H⁻": "singlet"}, "in_ωB97M-V_eV": {"adiabatic ionisation energy": 13.45, "adiabatic electron affinity": 0.76}}], "thresholds": [{"bond dissociation energy at 0 K": "C5Me5H → C5Me5 + H", "eV": {"ωB97M-V": 3.29, "PBE0-D3(BJ)": 3.12, "r²SCAN-D4": 3.06, "B2GP-PLYP-D3(BJ)": 3.27, "CCSD(T)": 3.38}, "agreement": "They agree on its sign, and span 0.32 eV (10% of ωB97M-V's).", "of_which_eV": {"zero-point": -0.41, "spin–orbit": 0.0}}, {"dissociative ionisation": "e⁻ + C5Me5H → C5Me5⁺ + H + 2 e⁻", "eV": {"ωB97M-V": 10.13, "PBE0-D3(BJ)": 9.82, "r²SCAN-D4": 9.66, "B2GP-PLYP-D3(BJ)": 9.99, "CCSD(T)": 10.36}, "agreement": "They agree on its sign, and span 0.70 eV (7% of ωB97M-V's).", "of_which_eV": {"zero-point": -0.39, "spin–orbit": 0.0}, "dissociation_energy_of_C5Me5H⁺_into_these_in_ωB97M-V_eV": 3.12}, {"dissociative ionisation": "e⁻ + C5Me5H → C5Me5 + H⁺ + 2 e⁻", "eV": {"ωB97M-V": 16.74, "PBE0-D3(BJ)": 16.76, "r²SCAN-D4": 16.66, "B2GP-PLYP-D3(BJ)": 16.85, "CCSD(T)": 16.98}, "agreement": "They agree on its sign, and span 0.32 eV (2% of ωB97M-V's).", "of_which_eV": {"zero-point": -0.41, "spin–orbit": 0.0}, "dissociation_energy_of_C5Me5H⁺_into_these_in_ωB97M-V_eV": 9.73}, {"dissociative attachment": "e⁻ + C5Me5H → C5Me5⁻ + H", "eV": {"ωB97M-V": 2.02, "PBE0-D3(BJ)": 1.92, "r²SCAN-D4": 1.9, "B2GP-PLYP-D3(BJ)": 1.96, "CCSD(T)": 2.06}, "agreement": "They agree on its sign, and span 0.16 eV (8% of ωB97M-V's).", "of_which_eV": {"zero-point": -0.45, "spin–orbit": 0.0}}, {"dissociative attachment": "e⁻ + C5Me5H → C5Me5 + H⁻", "eV": {"ωB97M-V": 2.52, "PBE0-D3(BJ)": 2.54, "r²SCAN-D4": 2.38, "B2GP-PLYP-D3(BJ)": 2.77, "CCSD(T)": 2.66}, "agreement": "They agree on its sign, and span 0.39 eV (15% of ωB97M-V's).", "of_which_eV": {"zero-point": -0.41, "spin–orbit": 0.0}}, {"ion pair": "e⁻ + C5Me5H → C5Me5⁺ + H⁻ + e⁻", "eV": {"ωB97M-V": 9.36, "PBE0-D3(BJ)": 9.24, "r²SCAN-D4": 8.98, "B2GP-PLYP-D3(BJ)": 9.48, "CCSD(T)": 9.63}, "agreement": "They agree on its sign, and span 0.65 eV (7% of ωB97M-V's).", "of_which_eV": {"zero-point": -0.39, "spin–orbit": 0.0}}]}, {"parts": [{"species": "C10H15 (SMILES [CH2]C1=C(C)C(C)C(C)=C1C)", "spins": {"C10H15 (SMILES [CH2]C1=C(C)C(C)C(C)=C1C)": "doublet", "C10H15⁺ (from the SMILES [CH2]C1=C(C)C(C)C(C)=C1C)": "singlet", "C10H15⁻ (from the SMILES [CH2]C1=C(C)C(C)C(C)=C1C)": "singlet"}, "in_ωB97M-V_eV": {"adiabatic ionisation energy": 6.65, "adiabatic electron affinity": 0.46}}, {"species": "H", "name": "hydrogen atom", "spins": {"H": "doublet", "H⁺": "singlet", "H⁻": "singlet"}, "in_ωB97M-V_eV": {"adiabatic ionisation energy": 13.45, "adiabatic electron affinity": 0.76}}], "thresholds": [{"bond dissociation energy at 0 K": "C5Me5H → C10H15 (SMILES [CH2]C1=C(C)C(C)C(C)=C1C) + H", "eV": {"ωB97M-V": 3.62, "PBE0-D3(BJ)": 3.45, "r²SCAN-D4": 3.34, "B2GP-PLYP-D3(BJ)": 3.61, "CCSD(T)": 3.66}, "agreement": "They agree on its sign, and span 0.32 eV (9% of ωB97M-V's).", "of_which_eV": {"zero-point": -0.36, "spin–orbit": 0.0}}, {"dissociative ionisation": "e⁻ + C5Me5H → C10H15⁺ (from the SMILES [CH2]C1=C(C)C(C)C(C)=C1C) + H + 2 e⁻", "eV": {"ωB97M-V": 10.27, "PBE0-D3(BJ)": 10.16, "r²SCAN-D4": 10.09, "B2GP-PLYP-D3(BJ)": 10.18, "CCSD(T)": 10.39}, "agreement": "They agree on its sign, and span 0.30 eV (3% of ωB97M-V's).", "of_which_eV": {"zero-point": -0.32, "spin–orbit": 0.0}, "dissociation_energy_of_C5Me5H⁺_into_these_in_ωB97M-V_eV": 3.26}, {"dissociative ionisation": "e⁻ + C5Me5H → C10H15 (SMILES [CH2]C1=C(C)C(C)C(C)=C1C) + H⁺ + 2 e⁻", "eV": {"ωB97M-V": 17.07, "PBE0-D3(BJ)": 17.09, "r²SCAN-D4": 16.95, "B2GP-PLYP-D3(BJ)": 17.19, "CCSD(T)": 17.26}, "agreement": "They agree on its sign, and span 0.31 eV (2% of ωB97M-V's).", "of_which_eV": {"zero-point": -0.36, "spin–orbit": 0.0}, "dissociation_energy_of_C5Me5H⁺_into_these_in_ωB97M-V_eV": 10.07}, {"dissociative attachment": "e⁻ + C5Me5H → C10H15⁻ (from the SMILES [CH2]C1=C(C)C(C)C(C)=C1C) + H", "eV": {"ωB97M-V": 3.16, "PBE0-D3(BJ)": 3.06, "r²SCAN-D4": 2.98, "B2GP-PLYP-D3(BJ)": 3.09, "CCSD(T)": 3.13}, "agreement": "They agree on its sign, and span 0.18 eV (6% of ωB97M-V's).", "of_which_eV": {"zero-point": -0.45, "spin–orbit": 0.0}}, {"dissociative attachment": "e⁻ + C5Me5H → C10H15 (SMILES [CH2]C1=C(C)C(C)C(C)=C1C) + H⁻", "eV": {"ωB97M-V": 2.86, "PBE0-D3(BJ)": 2.86, "r²SCAN-D4": 2.66, "B2GP-PLYP-D3(BJ)": 3.1, "CCSD(T)": 2.93}, "agreement": "They agree on its sign, and span 0.44 eV (15% of ωB97M-V's).", "of_which_eV": {"zero-point": -0.36, "spin–orbit": 0.0}}, {"ion pair": "e⁻ + C5Me5H → C10H15⁺ (from the SMILES [CH2]C1=C(C)C(C)C(C)=C1C) + H⁻ + e⁻", "eV": {"ωB97M-V": 9.51, "PBE0-D3(BJ)": 9.58, "r²SCAN-D4": 9.41, "B2GP-PLYP-D3(BJ)": 9.67, "CCSD(T)": 9.66}, "agreement": "They agree on its sign, and span 0.26 eV (3% of ωB97M-V's).", "of_which_eV": {"zero-point": -0.32, "spin–orbit": 0.0}}]}], "notes": ["In ωB97M-V the lowest dissociative ionisation here is e⁻ + C5Me5H → C9H13⁺ (from the SMILES CC1=C(C)C(C)=C(C)[CH]1) + CH3 + 2 e⁻, at 10.01 eV. It's the lowest in the other methods too.", "In ωB97M-V the lowest dissociative attachment here is e⁻ + C5Me5H → C9H13⁻ (from the SMILES CC1=C(C)C(C)=C(C)[CH]1) + CH3, at 1.58 eV. It's the lowest in the other methods too."]}, "structures": [{"species": "C5Me5H", "spin": "singlet", "in_ωB97X-D3(BJ)": {"parts": [{"part": "CH3", "count": 4, "distances_Å": {"C–H": [1.099, 1.103, 1.103]}, "Hirshfeld_charge_e": 0.02}, {"part": "C", "count": 1, "distances_Å": {"C–C": 1.501}, "Hirshfeld_charge_e": -0.03}, {"part": "C", "count": 1, "distances_Å": {"C–C": [1.352, 1.499, 1.515]}, "Hirshfeld_charge_e": -0.03}, {"part": "CH", "count": 1, "distances_Å": {"C–H": 1.109}, "Hirshfeld_charge_e": 0.01}, {"part": "CH3", "count": 1, "distances_Å": {"C–C": 1.534, "C–H": [1.101, 1.101, 1.102]}, "Hirshfeld_charge_e": 0.01}, {"part": "C", "count": 1, "distances_Å": {"C–C": [1.499, 1.515]}, "Hirshfeld_charge_e": -0.03}, {"part": "C", "count": 1, "distances_Å": {"C–C": [1.352, 1.489, 1.501]}, "Hirshfeld_charge_e": -0.03}], "zero_point_energy_eV": 6.367, "atoms_Å": "C 0.000 0.000 0.000; C 1.071 -1.040 0.151; C 0.934 -2.381 0.256; C -0.318 -3.206 0.244; C 2.306 -3.009 0.393; C 2.606 -4.060 -0.683; C 3.244 -1.820 0.354; C 4.731 -1.980 0.458; C 2.517 -0.689 0.213; C 3.001 0.729 0.129; H -1.005 -0.445 -0.021; H 0.032 0.726 0.830; H 0.134 0.574 -0.932; H -1.221 -2.580 0.226; H -0.355 -3.869 -0.638; H -0.375 -3.855 1.134; H 2.380 -3.489 1.389; H 2.539 -3.607 -1.685; H 1.892 -4.897 -0.635; H 3.618 -4.478 -0.562; H 5.008 -2.548 1.362; H 5.246 -1.010 0.500; H 5.137 -2.536 -0.405; H 4.096 0.794 0.199; H 2.696 1.196 -0.822; H 2.573 1.343 0.939"}}, {"species": "C5Me5H⁺", "spin": "doublet", "⟨S²⟩_in_ωB97M-V": 0.77, "starts_relaxed": {"by the learned potential": 38, "by DFT": 2}, "in_ωB97X-D3(BJ)": {"parts": [{"part": "CH3", "count": 2, "distances_Å": {"C–H": [1.097, 1.102, 1.102]}, "Hirshfeld_charge_e": 0.13, "Hirshfeld_spin": 0.01}, {"part": "C", "count": 1, "distances_Å": {"C–C": 1.492}, "Hirshfeld_charge_e": 0.04, "Hirshfeld_spin": 0.08}, {"part": "C", "count": 1, "distances_Å": {"C–C": [1.404, 1.48, 1.505]}, "Hirshfeld_charge_e": 0.1, "Hirshfeld_spin": 0.31}, {"part": "CH3", "count": 2, "distances_Å": {"C–H": [1.097, 1.101, 1.106]}, "Hirshfeld_charge_e": 0.15, "Hirshfeld_spin": 0.07}, {"part": "CH", "count": 1, "distances_Å": {"C–H": 1.108}, "Hirshfeld_charge_e": 0.06, "Hirshfeld_spin": 0.04}, {"part": "CH3", "count": 1, "distances_Å": {"C–C": 1.537, "C–H": [1.099, 1.099, 1.101]}, "Hirshfeld_charge_e": 0.1, "Hirshfeld_spin": 0.01}, {"part": "C", "count": 1, "distances_Å": {"C–C": [1.48, 1.505]}, "Hirshfeld_charge_e": 0.1, "Hirshfeld_spin": 0.31}, {"part": "C", "count": 1, "distances_Å": {"C–C": [1.404, 1.426, 1.492]}, "Hirshfeld_charge_e": 0.04, "Hirshfeld_spin": 0.08}], "zero_point_energy_eV": 6.342, "atoms_Å": "C 0.000 0.000 0.000; C 1.089 -1.007 0.164; C 0.947 -2.399 0.283; C -0.305 -3.187 0.239; C 2.303 -3.034 0.434; C 2.610 -4.125 -0.605; C 3.226 -1.847 0.379; C 4.698 -1.975 0.449; C 2.474 -0.671 0.222; C 2.991 0.725 0.127; H -0.997 -0.456 -0.014; H 0.036 0.738 0.818; H 0.139 0.558 -0.940; H -1.197 -2.581 0.443; H -0.418 -3.622 -0.772; H -0.263 -4.034 0.941; H 2.369 -3.481 1.446; H 2.557 -3.719 -1.627; H 1.892 -4.953 -0.518; H 3.615 -4.539 -0.444; H 4.990 -2.741 1.185; H 5.199 -1.028 0.683; H 5.075 -2.325 -0.531; H 4.084 0.775 0.191; H 2.677 1.181 -0.826; H 2.565 1.345 0.933"}}], "notes_on_the_results": {"doubts": ["The methods disagree on the spin of C9H13⁺ (from the SMILES CC1=C(C)C(C)=C(C)[CH]1): the singlet is lower in ωB97M-V, by up to 0.02 eV. The relaxed C9H13⁺ (from the SMILES CC1=C(C)C(C)=C(C)[CH]1) is taken as the triplet in every method."]}, "run_times": ["ωB97X-D3(BJ) relaxations of a neutral species, with its vibrations, and its single points in four functionals and with spin–orbit coupling, and its ions at that structure, its Hartree–Fock orbitals and its dipole in small fields, in PySCF, 4 runs (22 to 26 atoms): 1,206 to 2,127 s each on 8 vCPUs (AMD EPYC).", "CCSD(T) in a quadruple-zeta basis, in PySCF, 13 runs (22 to 26 atoms): 1,052 to 10,590 s each on 32 vCPUs (AMD EPYC, Intel Xeon).", "CCSD(T) in a quadruple-zeta basis, in PySCF, with no result as it ran out of memory, 8 runs: 2,281 to 8,530 s each on 32 vCPUs (AMD EPYC, Intel Xeon).", "CCSD(T) in a quadruple-zeta basis, in PySCF, 8 runs (25 to 26 atoms): 11,223 to 14,181 s each on 60 vCPUs (AMD EPYC, Intel Xeon).", "search over the ions' shapes, conformers and spins, with the learned potential OrbMol-v2, 5 runs (4 to 26 atoms): 24 to 447 s each on 4 vCPUs (AMD EPYC).", "ωB97X-D3(BJ) relaxations of a cation, with its vibrations, and its single points in four functionals and with spin–orbit coupling, in PySCF, 4 runs (22 to 26 atoms): 952 to 1,708 s each on 8 vCPUs (AMD EPYC).", "ωB97X-D3(BJ) relaxations of an anion, in PySCF (26 atoms): 656 s on 8 vCPUs (AMD EPYC).", "search over shapes, conformers and spins, with the learned potential OrbMol-v2, 2 runs (22 to 25 atoms): 62 to 65 s each on 4 vCPUs (AMD EPYC).", "ωB97X-D3(BJ) relaxations of an anion, with its vibrations, and its single points in four functionals and with spin–orbit coupling, in PySCF, 3 runs (22 to 25 atoms): 862 to 1,566 s each on 8 vCPUs (AMD EPYC).", "ωB97X-D3(BJ) relaxations of a neutral species, with its vibrations, and its single points in four functionals and with spin–orbit coupling, and its ions at that structure, its Hartree–Fock orbitals and its dipole in small fields, in PySCF, 2 runs (1 to 4 atoms): 6 to 35 s each on 4 vCPUs (AMD EPYC).", "CCSD(T) in a quadruple-zeta basis, in PySCF, 6 runs (1 to 4 atoms): 4 to 14 s each on 4 vCPUs (AMD EPYC).", "ωB97X-D3(BJ) relaxations of a cation, with its vibrations, and its single points in four functionals and with spin–orbit coupling, in PySCF, 2 runs (1 to 4 atoms): 4 to 17 s each on 4 vCPUs (AMD EPYC).", "ωB97X-D3(BJ) relaxations of an anion, with its vibrations, and its single points in four functionals and with spin–orbit coupling, in PySCF, 2 runs (1 to 4 atoms): 4 to 29 s each on 4 vCPUs (AMD EPYC)."]}